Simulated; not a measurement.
{"formula": "LaYV2O8", "space_group": "I-4m2", "property": "relaxed structure and formation energy", "method": {"name": "r²SCAN", "program": "dft", "known_error": "On oxides and halides in our tests, it missed measured formation enthalpies by 0.07 eV per atom and volumes by 1% on average. Its competing phases and elements may have used one too. Put on one zero, their energies agreed within 0.13 meV per atom in nine of ten, but about one magnetic run in fifty ended in another state."}, "notes": ["A learned potential took the relaxation's first steps, and DFT finished it. No distortion of lower symmetry was looked for, except any that an order of spins or orbitals brings, so the crystal may be unstable against one.", "The hull is built from a list of measured and predicted phases of these elements, in the same method. Most of those were relaxed by a learned potential and then loosely by DFT, which in a few left the potential's cell as it was.", "In our tests the cohesive energies of 22 transition metals missed by 0.4 eV per atom on average, and a compound carries its elements' errors in proportion.", "A label such as V1 counts that element's sites, in the structure's order.", "Our list of phases has no other structure of this formula, so none was compared.", "In our tests on thirteen oxides of pentavalent V, the gap in r²SCAN was from 13% narrower than the measured one to 30% wider, and more often wider."], "values": {"formation_energy_eV_per_atom": -3.273, "energy_above_hull_meV_per_atom": 18, "cohesive_energy_eV_per_atom": 6.62, "band_gap_eV": 3.39, "gap_is_direct": true, "least_direct_gap_eV": 3.39, "density_g_per_cm3": 4.44, "volume_Å3_per_atom": 14.25, "magnetic_order": "none", "dimensions_of_bonding": 3, "is_polar": false, "nearest_neighbours_Å": {"V–O": 1.71, "Y–O": 2.37, "La–O": 2.42}, "neighbours": {"La": "8 O (4 at 2.42 and 4 at 2.54 Å)", "Y": "8 O (4 at 2.37 and 4 at 2.45 Å) [distorted YO₈ triangular dodecahedron]", "V1": "4 O at 1.71 Å [VO₄ tetrahedron, angles 104 to 112°]", "V2": "4 O at 1.71 Å [VO₄ tetrahedron, angles 98 to 116°]", "O1": "1 V at 1.71 Å, 1 Y at 2.37 Å and 1 La at 2.54 Å", "O2": "1 V at 1.71 Å, 1 La at 2.42 Å and 1 Y at 2.45 Å"}, "shortest_distances_of_other_pairs_Å": {"La–V": 3.21, "Y–V": 3.21, "La–Y": 3.99, "V–V": 3.99}, "lowest_mixture_of_other_formulas": [{"formula": "LaVO4", "space_group": "I4_1/amd", "share_of_atoms": 0.5, "formation_energy_eV_per_atom": -3.287, "structure_is_from": "the Materials Project"}, {"formula": "YVO4", "space_group": "I4_1/amd", "share_of_atoms": 0.5, "formation_energy_eV_per_atom": -3.294, "structure_is_from": "the Materials Project"}], "energy_above_that_mixture_meV_per_atom": 18}, "structure": {"cell": {"a": 7.304, "c": 6.412}, "sites": [["La", "2a", 0, 0, 0], ["Y", "2c", 0, 0.5, 0.25], ["V", "2b", 0, 0, 0.5], ["V", "2d", 0, 0.5, 0.75], ["O", "8i", 0.1848, 0, 0.6645], ["O", "8i", 0.3242, 0, 0.0747]], "relaxed_in": "r²SCAN", "before_relaxation": {"source": "a guess, made by putting other elements into another crystal's structure, and relaxing or resizing it with learned potentials", "space_group": "I-4m2", "cell": {"a": 7.308, "c": 6.41}, "sites": [["La", "2a", 0, 0, 0], ["Y", "2c", 0, 0.5, 0.25], ["V", "2b", 0, 0, 0.5], ["V", "2d", 0, 0.5, 0.75], ["O", "8i", 0.1856, 0, 0.6654], ["O", "8i", 0.3233, 0, 0.0738]]}}, "notes_on_the_results": {"notes": ["Through its 8 O, La shares edges with 4 Y and 2 V, and corners with 4 V. Through its 8 O, Y shares edges with 4 La and 2 V, and corners with 4 V. Through its 4 O, V1 shares edges with 2 La, and corners with 4 Y. Through its 4 O, V2 shares edges with 2 Y, and corners with 4 La.", "The formation energy is relative to double hcp La, hcp Y (ferromagnetic in r²SCAN, unlike the real metal; the moments lower that metal by about 40 meV per Y atom), bcc V and O₂ molecules.", "The LaVO₄ in the mixture lies 10 meV per atom below a measured form, which is in space group P2_1/c (COD 2300278).", "The relaxed crystal is itself among the listed phases, one built by analogy with a form of GdYV₂O₈.", "No moments survive from a start with parallel spins.", "The band gap is direct, at Γ. The valence bands are as high at the zone-boundary point k = (0.5, 0, 0.5), to within 0.01 eV. Here k is in the reciprocal axes of the conventional cell."]}, "run_times": {"relaxation_and_ground_state": ["The learned potential PET-OMat, first guess at the structure, which DFT may not use (12 atoms): 7 s on 4 vCPUs (Intel Xeon).", "r²SCAN single point, 2 runs (12 atoms): 16 s (4×4×4 k-mesh, spin-polarised) and 17 s (6×6×6 k-mesh) on 4 vCPUs (AMD EPYC).", "r²SCAN relaxation (12 atoms, 4×4×4 k-mesh, 6 steps): 16 s on 4 vCPUs (AMD EPYC).", "r²SCAN single point with band energies, 2 runs (12 atoms, 4×4×4 k-mesh): 16 s (bands at 27 k-points) and 22 s (bands at 60 k-points) on 4 vCPUs (AMD EPYC).", "Together these used 6.3 vCPU-minutes."]}}